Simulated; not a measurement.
{"formula": "SnSO4", "space_group": "Pnma", "property": "relaxed structure and formation energy", "method": {"name": "r²SCAN+rVV10", "program": "dft", "known_error": "On layered crystals in our tests, it missed measured formation enthalpies by 0.08 eV per atom and volumes by 1.9% on average. Its competing phases and elements may have used any of our builds. Put on one zero, their energies agreed within 0.13 meV per atom in nine of ten, but about one magnetic run in fifty ended in another state."}, "notes": ["The values with spin–orbit coupling rest on a further run, with no atom moved. All the others leave it out.", "The hull is built from a list of measured and predicted phases of these elements, in the same method. Most of those were relaxed by a learned potential and then loosely by DFT, which in a few left the potential's cell as it was.", "A label such as O1 counts that element's sites, in the structure's order.", "The formation energy is relative to grey Sn, orthorhombic S₈ and O₂ molecules.", "The gap in r²SCAN+rVV10 is typically 20 to 30% too narrow, by our tests."], "structure": {"cell": {"a": 8.75, "b": 5.339, "c": 7.093}, "sites": [["Sn", "4c", 0.2153, 0.25, 0.2167], ["S", "4c", 0.0775, 0.25, 0.6767], ["O", "4c", 0.2014, 0.25, 0.5317], ["O", "4c", 0.4244, 0.25, 0.9037], ["O", "8d", 0.1002, 0.0229, 0.7964]], "relaxed_in": "r²SCAN+rVV10", "before_relaxation": {"source": "a measured one from the Crystallography Open Database", "space_group": "Pnma", "cell": {"a": 8.799, "b": 5.319, "c": 7.115}, "sites": [["Sn", "4c", 0.21, 0.25, 0.2165], ["S", "4c", 0.0774, 0.25, 0.6795], ["O", "4c", 0.1962, 0.25, 0.5318], ["O", "4c", 0.424, 0.25, 0.8975], ["O", "8d", 0.1025, 0.0217, 0.8005]]}}, "values": {"formation_energy_eV_per_atom": -1.516, "energy_above_hull_meV_per_atom": 54, "cohesive_energy_eV_per_atom": 4.51, "band_gap_eV": 4.46, "gap_is_direct": false, "least_direct_gap_eV": 4.61, "density_g_per_cm3": 4.31, "volume_Å3_per_atom": 13.81, "magnetic_order": "none", "formation_energy_with_spin_orbit_eV_per_atom": -1.51, "band_gap_with_spin_orbit_eV": 4.42, "least_direct_gap_with_spin_orbit_eV": 4.57, "dimensions_of_bonding": 2, "is_polar": false, "nearest_neighbours_Å": {"S–O": 1.46, "Sn–O": 2.24}, "neighbours": {"Sn": "4 O (1 at 2.24, 2 at 2.25 and 1 at 2.88 Å) [SnO₃ trigonal pyramid; 4 more O at 3.06 to 3.12 Å]", "S": "4 O (1 at 1.46 and 3 at 1.49 Å)", "O1": "1 S at 1.49 Å and 1 Sn at 2.24 Å (S–O–Sn 137°)", "O2": "1 S at 1.46 Å and 1 Sn at 2.88 Å (S–O–Sn 153°)", "O3": "1 S at 1.49 Å and 1 Sn at 2.25 Å (S–O–Sn 119°)"}, "lowest_mixture_of_other_formulas": [{"formula": "Sn(SO4)2", "space_group": "Pbca", "share_of_atoms": 0.611, "formation_energy_eV_per_atom": -1.504, "structure_is_from": "the Materials Project"}, {"formula": "SnO2", "space_group": "P4_2/mnm", "share_of_atoms": 0.333, "formation_energy_eV_per_atom": -1.953, "structure_is_from": "the Materials Project"}, {"formula": "S", "share_of_atoms": 0.056}], "energy_above_that_mixture_meV_per_atom": 54}, "measured": ["Measured at an unlisted temperature: a = 8.799 Å, b = 5.319 Å and c = 7.115 Å (Donaldson and Puxley, Acta Crystallographica B 28, 864, 1972; COD 2106908). The relaxed volume is 0.5% smaller. In the measured cell, the relaxed fractional coordinates put every atom within 0.05 Å of its measured place.", "The measured span of the chemical-shift tensor of its Sn atoms is 632 ppm, by ¹¹⁹Sn NMR (quoted by Alkan et al., 2016).", "The measured isomer shift of its Sn atoms is 3.969 mm/s, against CaSnO₃, at 78 K, by Mössbauer spectroscopy, on a powder (Hämmer et al., Dalton Transactions, 2021).", "The measured quadrupole splitting of its Sn atoms is 0.992 mm/s, at 78 K, by Mössbauer spectroscopy, on a powder (Hämmer et al., Dalton Transactions, 2021).", "Measured: density 4.15 g/cm³ (experimental, not X-ray).", "Measured: density 4.18 g/cm³ (293 K).", "Measured: formation enthalpy -887 kJ/mol (298.15 K).", "Measured: formation enthalpy -887 kJ/mol.", "Measured: volume 13.87 Å³/atom (diffraction)."], "notes_on_the_results": {"notes": ["DFT reaches this structure both by itself and after a learned potential has taken the relaxation's first steps. No distortion of lower symmetry was looked for, except any that an order of spins or orbitals brings, so the crystal may be unstable against one.", "Through its 4 O, Sn shares corners with 4 S. Through its 4 O, S shares corners with 4 Sn.", "The strongest bonds, judged by their lengths, form layers, and the shortest contact between those is Sn–O at 2.88 Å.", "No other structure of this formula was found to lie lower.", "The relaxed crystal is itself among the listed phases, one from the Materials Project, and the Materials Project or the COD lists a sample in its space group.", "No moments survive from a start with parallel spins.", "The band gap is indirect, from a point near k = (0, 0.31, 0) to the zone-boundary point k = (0, 0.5, 0.5). The least direct gap lies at the zone-boundary point k = (0, 0.5, 0.5). Here k is in the reciprocal axes of the conventional cell."]}, "run_times": {"relaxation_and_ground_state": ["r²SCAN+rVV10 single point, 2 runs (24 atoms, spin-polarised): 9 s (36 k-points) and 11 s (45 k-points) on 16 vCPUs (AMD EPYC).", "r²SCAN+rVV10 single point (24 atoms, 24 k-points): 18 s on 4 vCPUs (AMD EPYC).", "r²SCAN+rVV10 relaxation, 4 runs (24 atoms): from 7 s (24 k-points, 4 steps) to 11 s (120 k-points, 2 steps) on 16 vCPUs (AMD EPYC), summing to 37 s.", "r²SCAN+rVV10 single point with band energies, 2 runs (24 atoms, 36 k-points): 10 s (bands at 57 k-points) and 15 s (bands at 24 k-points) on 16 vCPUs.", "r²SCAN+rVV10+SOC single point with band energies (24 atoms, 24 k-points, bands at 12 k-points): 14 s on 16 vCPUs (AMD EPYC).", "Together these used 27 vCPU-minutes."]}}